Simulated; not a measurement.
{"formula": "Mn3Pt4Al", "space_group": "I4/mmm", "property": "altermagnetism and spin splitting", "method": {"name": "r²SCAN", "program": "dft", "known_error": "Its classing of a given order agreed with a second analysis for all 137 antiferromagnets in our tests, so it is as sure as the calculated order and structure."}, "notes": ["The values leave out spin–orbit coupling.", "The remaining notes are on the crystal's structure and ground state.", "r²SCAN can give a metal moments that are too large, or that the real one lacks, and can choose the wrong order.", "r²SCAN's large moments on Mn made several metals' volumes over 5% too large in our tests."], "caution": "The crystal's structure or ground state is in some doubt; see the notes after the results.", "structure": {"cell": {"a": 4.058, "c": 14.263}, "sites": [["Mn", "2a", 0, 0, 0], ["Mn", "4e", 0, 0, 0.2494], ["Pt", "8g", 0, 0.5, 0.121], ["Al", "2b", 0, 0, 0.5]], "relaxed_in": "r²SCAN", "starting_structure": "a calculated one from the Alexandria database"}, "values": {"is_altermagnet": false, "largest_spin_moment_within_a_sphere_μB": 4.09}, "ground_state": {"method": "r²SCAN", "program": "dft", "energy_above_hull_meV_per_atom": 16, "magnetic_order": "antiferromagnetic"}, "notes_on_the_results": {"notes": ["In the calculated order, spins are opposed in half of the Mn2–Mn2 pairs at 2.87 Å and in none of the Mn1–Mn2 pairs at 3.56 Å. An element's sites are numbered as they come in the structure. The real crystal's pattern can be another.", "It isn't an altermagnet, since a translation takes one spin's atoms to the other's, which makes the two spins' bands the same at every k-point. None of the orders that were searched is one.", "The remaining notes are on the crystal's structure and ground state.", "In its magnetic order, a distortion strains the crystal by up to 0.4%, which is averaged out in the structure that is given."]}}